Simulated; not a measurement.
{"formula": "SrPb2GeTe4", "space_group": "P2/m", "property": "band gap", "method": {"name": "HSE06, without phonons or spin–orbit coupling, but for the values that name the coupling", "program": "dft", "known_error": "In our tests on 56 compounds of Tl, Pb or Bi, HSE06 without spin–orbit coupling missed the measured gap by 0.5 eV on average, and was usually too wide."}, "notes": ["The change that spin–orbit coupling makes to the gap is from HSE06 made self-consistent with it.", "The gap with the coupling is the one to compare with measurement.", "In our tests on 16 gaps under 4 eV, HSE06 with the coupling was 0.2 eV narrower than measured on average, and it can be 1 eV narrower in an ionic crystal.", "Coordinates of k are in the reciprocal axes of the conventional cell.", "The remaining notes are on the crystal's structure and ground state.", "The ground state's two gaps alone don't show whether spin–orbit coupling has inverted the bands."], "structure": {"cell": {"a": 7.857, "b": 4.526, "c": 7.897, "beta": 109.34}, "sites": [["Sr", "1a", 0, 0, 0], ["Pb", "1e", 0.5, 0.5, 0], ["Pb", "1g", 0.5, 0, 0.5], ["Ge", "1f", 0, 0.5, 0.5], ["Te", "2m", 0.2348, 0, 0.7308], ["Te", "2n", 0.2442, 0.5, 0.2625]], "relaxed_in": "r²SCAN+rVV10", "starting_structure": "a calculated one from the Alexandria database"}, "values": {"band_gap_eV": 1.02, "gap_type": "indirect", "valence_top_at": "zone-boundary point k = (0.5, 0, 0)", "conduction_bottom_at": "zone-boundary point k = (0.5, 0.5, −0.5)", "least_direct_gap_eV": 1.23, "least_direct_gap_at": "zone-boundary point k = (0.5, 0.5, −0.5)", "band_gap_with_spin_orbit_eV": 0.34, "least_direct_gap_with_spin_orbit_eV": 0.58}, "ground_state": {"method": "r²SCAN+rVV10", "program": "dft", "energy_above_hull_meV_per_atom": 73, "band_gap_eV": 0.83, "band_gap_with_spin_orbit_eV": 0.18, "magnetic_order": "none"}, "run_times": {"this_property": ["HSE06 single point with band energies, 3 runs (8 atoms): from 24 s (45 k-points, bands at 9 k-points) to 28 s (54 k-points, bands at 8 k-points) on 16 vCPUs (Intel Xeon), summing to 77 s.", "HSE06+SOC single point with band energies, 2 runs (8 atoms, 45 k-points): 47 s (bands at 2 k-points) and 61 s (bands at 7 k-points) on 32 vCPUs (AMD EPYC).", "Together these used 78 vCPU-minutes."]}}